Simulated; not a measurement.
{"formula": "CuHg2BSe4", "space_group": "I-4", "property": "Seebeck coefficient against doping and temperature", "of": {"carriers": "holes"}, "method": {"name": "Boltzmann equation at a constant relaxation time, on r²SCAN's bands with spin–orbit coupling", "program": "The DFT code and BoltzTraP2 26.3.1", "known_error": "In our tests on six undoped semimetals at 300 K, it had the wrong sign in four, and missed the measured coefficients by 9 to 177 μV/K. In later tests with the DFT code on ScAs and WSi₂, whose bands overlap by over 1 eV, it had the right signs, and missed their small coefficients by up to 7 μV/K. In our tests on 18 doped crystals with gaps under 1 eV in r²SCAN, it missed 76 measured coefficients by 24 μV/K in the median, and nine in ten by under 100."}, "notes": ["BoltzTraP2 interpolated the bands from 203 k-points that symmetry leaves distinct, and misses further points near the edges by about 2 meV.", "The undoped values hang on the gap, and the coefficient above all on the assumption that electrons and holes have the same relaxation time.", "Each mass is that of one parabolic band with as many holes and the same conductivity or Seebeck coefficient. Those are of the holes alone, and count the undoped crystal's own among them.", "The values without an axis are for grains of all orientations side by side.", "While one sign of carrier conducts, the coefficient depends on how the relaxation time changes with energy, and not on its length. The second set of values has scattering in proportion to the density of states, which in doped crystals missed measurements by more, nearly always falling short, and sometimes had the wrong sign.", "Doping only moves the Fermi level in the static crystal's bands, which is crude at 10²¹ per cm³. Phonon drag and polarons are left out, and whether the crystal can be so doped or so heated isn't calculated.", "The remaining notes are on the crystal's structure and ground state.", "r²SCAN puts Cu's and Ag's filled d levels too high, so such a compound's gap is typically 0.6 to 1.1 eV too narrow, and can close."], "caution": "Some of these results are doubtful; see the notes after them.", "structure": {"cell": {"a": 5.775, "c": 10.766}, "sites": [["Cu", "2a", 0, 0, 0], ["Hg", "2b", 0, 0, 0.5], ["Hg", "2c", 0, 0.5, 0.25], ["B", "2d", 0, 0.5, 0.75], ["Se", "8g", 0.1837, 0.2766, 0.8656]], "relaxed_in": "r²SCAN", "starting_structure": "a calculated one from the Alexandria database"}, "values": {"net_doping_per_cm3": [1e+18, 1e+19, 1e+20, 1e+21], "seebeck_coefficient_microvolt_per_K": {"300 K": [-51, 213, 156, 74], "600 K": [-70, 37, 249, 132], "900 K": [-87, -49, 219, 170]}, "seebeck_coefficient_with_scattering_by_density_of_states_microvolt_per_K": {"300 K": [-62, -160, -88, 16], "600 K": [-28, -55, -159, -25], "900 K": [-20, -29, -92, -135]}, "seebeck_coefficient_by_axis_microvolt_per_K": {"a": {"300 K": [-66, 194, 154, 78], "600 K": [-80, 12, 245, 137], "900 K": [-106, -73, 201, 173]}, "c": {"300 K": [0, 252, 158, 69], "600 K": [-37, 105, 256, 124], "900 K": [-22, 26, 257, 164]}}, "conductivity_over_relaxation_time_1e18_per_ohm_m_s": {"300 K": [0.29, 0.38, 2.8, 26], "600 K": [1.2, 0.95, 2.8, 24], "900 K": [2.6, 2.4, 3.0, 21]}, "conductivity_over_relaxation_time_by_axis_1e18_per_ohm_m_s": {"a": {"300 K": [0.34, 0.38, 2.7, 25], "600 K": [1.4, 1.0, 2.7, 23], "900 K": [3.1, 2.7, 3.0, 20]}, "c": {"300 K": [0.2, 0.38, 3.1, 29], "600 K": [0.85, 0.77, 3.0, 25], "900 K": [1.8, 1.7, 2.9, 21]}}, "undoped_seebeck_coefficient_microvolt_per_K": {"300 K": -87, "600 K": -78, "900 K": -90}, "undoped_seebeck_coefficient_with_scattering_by_density_of_states_microvolt_per_K": {"300 K": -37, "600 K": -25, "900 K": -19}, "undoped_seebeck_coefficient_by_axis_microvolt_per_K": {"a": {"300 K": -92, "600 K": -87, "900 K": -109}, "c": {"300 K": -67, "600 K": -50, "900 K": -26}}, "undoped_conductivity_over_relaxation_time_1e18_per_ohm_m_s": {"300 K": 0.38, "600 K": 1.2, "900 K": 2.7}, "undoped_conductivity_over_relaxation_time_by_axis_1e18_per_ohm_m_s": {"a": {"300 K": 0.45, "600 K": 1.4, "900 K": 3.1}, "c": {"300 K": 0.25, "600 K": 0.89, "900 K": 1.8}}, "undoped_carriers_of_each_sign_per_cm3": {"300 K": 6.5e+17, "600 K": 3.8e+18, "900 K": 1.3e+19}, "fermi_level_below_the_valence_band_top_eV": {"300 K": [-0.06, -0.01, 0.07, 0.23], "600 K": [-0.15, -0.1, 0.02, 0.2], "900 K": [-0.22, -0.19, -0.06, 0.16]}, "conductivity_mass_in_electron_masses": {"300 K": [0.87, 0.9, 0.99, 1.1], "600 K": [1.0, 1.0, 1.1, 1.2], "900 K": [1.2, 1.2, 1.2, 1.4]}, "seebeck_mass_in_electron_masses": {"300 K": [1.0, 1.1, 1.4, 2.6], "600 K": [1.7, 1.7, 1.9, 2.6], "900 K": [2.2, 2.2, 2.2, 2.5]}, "highest_power_factor_over_relaxation_time_1e10_W_per_m_K2_s": {"300 K": 14, "600 K": 42, "900 K": 60}, "doping_at_that_power_factor_per_cm3": {"300 K": 1e+21, "600 K": 1e+21, "900 K": 1e+21}, "seebeck_coefficient_at_that_power_factor_microvolt_per_K": {"300 K": 74, "600 K": 132, "900 K": 170}, "with_a_coefficient_of_at_least_100_microvolt_per_K": {"highest_power_factor_over_relaxation_time_1e10_W_per_m_K2_s": {"300 K": 11}, "doping_at_that_power_factor_per_cm3": {"300 K": 4e+20}, "seebeck_coefficient_at_that_power_factor_microvolt_per_K": {"300 K": 101}}, "gap_of_these_bands_eV": 0.01}, "ground_state": {"method": "r²SCAN", "program": "dft", "energy_above_hull_meV_per_atom": 38, "magnetic_order": "none"}, "notes_on_the_results": {"notes": ["The undoped crystal's own electrons and holes change the coefficient by 10 μV/K or more up to 10¹⁹ per cm³ at 300 K, up to 10²⁰ at 600 K and up to 10²⁰ at 900 K, and the second set's often at heavier doping and lower temperature too. Those values, of which some even have their sign reversed, hang on the gap, and on giving electrons and holes the same relaxation time. r²SCAN usually makes a gap too narrow.", "The bands have a gap of 0.01 eV, against a gap or overlap of under 0.05 eV without spin–orbit coupling. A narrow gap or an overlap can change much with the method, and these results with it.", "Within 0.3 eV of their top, the valence bands have maxima at Γ (one valley), at Γ (one valley, 0.05 eV lower), at Γ (one valley, 0.22 eV lower) and at a point near k = (0.01, 0.6, 0) (4 valleys, in one spin–orbit branch, 0.26 eV lower). Here k is in the reciprocal axes of the conventional cell. Valleys with a barrier of under 15 meV between them count as one. Where the coupling parts the spins, a valley that is named for a point may lie beside it.", "If the real crystal has a gap, even HSE06 may leave it too narrow or closed, since the structure was relaxed without one, which can move the bonds that set it.", "The highest power factor is sought among the dopings of 10¹⁷ to 10²¹ per cm³ that give the coefficient the carriers' own sign, and leave the Fermi level within 0.5 eV of the gap. At 300, 600 and 900 K it is still rising at one of those limits. At 300 K its coefficient is under 100 μV/K in size, so the carriers' own conduction of heat would leave a poor thermoelectric."]}, "run_times": {"this_property": ["r²SCAN+SOC single point with band energies, 4 runs (8 atoms, 300 k-points): from 21 s (bands at 15 k-points) to 50 s (bands at 118 k-points) on 16 vCPUs (AMD EPYC), summing to 2.1 min.", "BoltzTraP2, band interpolation and Boltzmann transport (8 atoms, 10 bands, 203 irreducible k-points): 14 s on 4 vCPUs (AMD EPYC).", "BoltzTraP2, band interpolation and search for valleys (8 atoms, 10 bands, 203 irreducible k-points): 13 s on 4 vCPUs (AMD EPYC).", "Together these used 36 vCPU-minutes."]}}